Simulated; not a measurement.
{"formula": "Ba6Co5O15", "space_group": "P1", "property": "Bader charges", "method": {"name": "r²SCAN+U (U = 2.3 eV on Co), with Bader's analysis of the density", "program": "our DFT code", "known_error": "In our tests on over 100 crystals, our DFT code's and VASP's mean charges of an element differed by 0.01 e in the median, and by about 0.3 e at most, in perchlorates, where our DFT code's match a calculation with all the electrons."}, "notes": ["Sites are numbered by element in the order of the structure's list, and are given only where an element's atoms differ by 0.05 e or more.", "A Bader charge is not an oxidation state: in a salt it's usually smaller, and in an alloy it also counts how the atoms share the space.", "Our own script averages the atoms' charges, and gives any maximum of the density on a bond between two like atoms of a non-metal or metalloid to those atoms.", "The remaining notes are on the crystal's structure and ground state.", "In our tests on oxides, the gap in r²SCAN with a U missed measured ones by 0.5 eV on average, and was about as often too wide as too narrow.", "r²SCAN+U can choose the wrong magnetic order, or give one to a crystal that really has none.", "With a U, an order of the d orbitals can distort a crystal far more than it really does."], "caution": "The crystal's structure or ground state is in some doubt; see the notes after the results.", "values": {"mean_charges_e": {"Ba": 1.6, "Co": 1.58, "O": -1.16}, "charges_of_unlike_sites_e": {"Co1": 1.61, "Co2": 1.62, "Co3": 1.6, "Co4": 1.61, "Co5": 1.44, "O1": -1.15, "O2": -1.16, "O3": -1.17, "O4": -1.14, "O5": -1.16, "O6": -1.16, "O7": -1.16, "O8": -1.17, "O9": -1.15, "O10": -1.16, "O11": -1.19, "O12": -1.16, "O13": -1.19, "O14": -1.15, "O15": -1.19}, "mean_basin_volumes_Å3": {"Ba": 22.7, "Co": 7.4, "O": 12.9}}, "structure": {"cell": {"a": 7.148, "b": 7.154, "c": 7.165, "alpha": 88.57, "beta": 88.53, "gamma": 88.76}, "sites": [["Ba", "1a", 0, 0, 0], ["Ba", "1a", 0.1383, 0.5275, 0.828], ["Ba", "1a", 0.3252, 0.3468, 0.3227], ["Ba", "1a", 0.5048, 0.8163, 0.1841], ["Ba", "1a", 0.6724, 0.6724, 0.6533], ["Ba", "1a", 0.8539, 0.1763, 0.4682], ["Co", "1a", 0.0972, 0.7712, 0.4217], ["Co", "1a", 0.2932, 0.9701, 0.6183], ["Co", "1a", 0.494, 0.1763, 0.8335], ["Co", "1a", 0.7093, 0.3776, 0.0349], ["Co", "1a", 0.906, 0.5767, 0.2283], ["O", "1a", 0.0049, 0.5337, 0.4723], ["O", "1a", 0.0444, 0.8758, 0.6607], ["O", "1a", 0.1493, 0.6756, 0.1796], ["O", "1a", 0.1985, 0.0025, 0.3643], ["O", "1a", 0.2399, 0.2092, 0.6886], ["O", "1a", 0.332, 0.7164, 0.5279], ["O", "1a", 0.3769, 0.9314, 0.8645], ["O", "1a", 0.4608, 0.4182, 0.9513], ["O", "1a", 0.5334, 0.0404, 0.5674], ["O", "1a", 0.636, 0.1382, 0.0897], ["O", "1a", 0.6656, 0.4721, 0.2833], ["O", "1a", 0.7547, 0.302, 0.7925], ["O", "1a", 0.7977, 0.6291, 0.9906], ["O", "1a", 0.8598, 0.8204, 0.3293], ["O", "1a", 0.9627, 0.3383, 0.1267]], "relaxed_in": "r²SCAN+U (U = 2.3 eV on Co)", "starting_structure": "a guess, made by putting other elements into another crystal's structure, and relaxing or resizing it with learned potentials"}, "ground_state": {"method": "r²SCAN+U", "program": "our DFT code", "energy_above_hull_meV_per_atom": 0, "magnetic_order": "ferrimagnetic", "kind_of_order_is_decided_in_this_method": false}, "notes_on_the_results": {"notes": ["The remaining notes are on the crystal's structure and ground state.", "The crystal's structure is within 0.1 Å of space group C2.", "The crystal's relaxation began in space group R32 with 26 atoms in the primitive cell, and didn't keep that symmetry.", "The magnetic order is undecided, since the lowest states are too close to rank with confidence.", "The gap depends on the order: in r²SCAN+U and on the same k-points, another state, with opposed spins and no net moment, has a gap that is 0.05 eV wider."]}, "run_times": {"this_property": ["Our DFT code, r²SCAN+U single point with Bader charges (26 atoms, 108 k-points, spin-polarised): 1.8 min on 16 vCPUs (AMD EPYC)."]}}